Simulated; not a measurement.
{"property": "hyperfine couplings of a paramagnetic defect, as ESR and ENDOR would see them", "host": "monoclinic HfO₂", "formula": "HfO2", "defect": "Si on a site of Hf", "symbol": "Si_Hf", "charge": 1, "spin_S": "1/2", "method": "Every coupling is calculated by DFT, and not measured, in the plane-wave PAW program VASP 6.6.1 (a patched build), with the tensors as in Szász, Hornos, Marsman and Gali (Phys. Rev. B 88, 075202). Each is under its method's name: the screened hybrid HSE06; DD-PBE0, an unscreened hybrid with a share of 1/ε∞ = 0.22 of exact exchange (with ε∞ from r²SCAN in our DFT code); the meta-GGA r²SCAN; or the GGA PBEsol. With less exact exchange a trapped carrier tends to spread further. The cell has 144 sites, on r²SCAN's lattice from our DFT code, with the Γ point alone, a cutoff of 400 eV and the PAW files Hf_sv, O and Si_GW. The starting structure and the spin came from an earlier search over sites, shapes and spins, in r²SCAN and HSE06 in our DFT code. HSE06 relaxed it at that spin, aiming at forces under 0.05 eV/Å. Each method was then made self-consistent at that one structure and spin, from HSE06's orbitals. The contact term includes VASP's perturbative term for the core's polarisation at O, which VASP finds with a GGA's potential in every method. It leaves out the frozen core's polarisation at Hf and Si. No quadrupole coupling is given for Hf, as the field gradient there depends too much on the PAW file or on spin–orbit coupling. The calculation is scalar-relativistic, with no spin–orbit coupling, and so has no g shift and no orbital term. It has no vibrations either. Nuclear spins, moments and abundances are from EasySpin's table, after Stone (IAEA INDC(NDS)-0658 and 0650).", "lab_check": "For nuclei other than transition-metal guests' own, the method passed its check against 73 measured couplings of 45 centres: HSE06's median error in a coupling's size was 7%, with 65 within 30%. DD-PBE0's was 7%, r²SCAN's 10% and PBEsol's 19%. HSE06's median error in 16 measured quadrupole couplings' sizes was 8%, and 58 of 71 centres had the point group of their source's model. Signs weren't checked, and many of the measured values were read from abstracts or from others' tables. Another 8 measured centres have no finished calculation.", "known_error": "In tests in HSE06 on a few centres, the largest coupling of the atom with the most spin changed by up to 7% in a cell twice as large (5 centres, in SiC, AlN, Si₃N₄ and HfO₂), by up to 3% with a higher cutoff and finer grids (9 centres), and by under 1% when relaxed further (10). In the first two of those tests, weaker couplings changed by up to 11% and 6%. All of those were at the Γ point. For five more centres in smaller cells of InGaZnO₄, In₂O₃ and ZnO, three of them at a mean-value point, the higher cutoff and finer grids changed none by over 4%. In narrower gaps the spin reaches further, and the errors are larger: for Se⁺ in Si, in PBEsol, 512 sites on a mesh changed the nearest Si's coupling by about 20%, and a weaker one by over a factor of two. Each PAW file was tested on a few small radicals or free ions, against all-electron X2C in PySCF in the same functional, with the coupling's operator by our own code. Each isotope below has VASP's error in a for the worst test with s-like spin, and for the worst with pure p or d spin, whose a comes from polarisation alone, where there was such a test. Those errors are percentages of the all-electron HSE06 value, and a positive one lies on the side away from zero. With p or d spin, much of r²SCAN's and PBEsol's difference from HSE06 in a is this error in the core's treatment, so b and the atoms' spins compare the functionals more fairly. The field gradients weren't tested in that way. Quadrupole couplings of B, Zn, Ga, Ge and In may be somewhat off. Searching 61 defects again, with three times the random moves, found a lower state at 7 of their 183 stable charges (4%).", "definitions": "Couplings are for H = S·A·I, with the state's whole spin S, and include the sign of the isotope's magnetic moment. The isotropic part a is the contact term. The axial part b is half of the dipolar principal value of largest size, so an axial tensor has a + 2b along its axis and a − b across it. At g = 2, 28.0 MHz splits a line by 1 mT. Vzz is the electric field gradient's principal value of largest size, and η is |Vxx − Vyy|/|Vzz|. In the methods other than HSE06, b and Vzz are from the principal values whose axes lie nearest to HSE06's. An atom's spin is the net spin, in electrons, of all the space that is nearer to it than to any other atom, so a vacancy's is shared among its neighbours. The parts by angular momentum are those within its PAW sphere, which misses much of a diffuse orbital and can take in some of a neighbour's. Places are in Å from the defect's middle. They and the axes are in the Cartesian frame of the primitive cell below. A small v is a vacancy.", "structure_in_HSE06": {"in_words": "One Si lies 0.36 Å from a 7-fold site of Hf, with 5 O at 1.71 to 1.88 Å. Of the host's other atoms, these have drawn apart: O–Hf from 2.24 to 3.04 Å.", "atoms_as_element_x_y_z_spin": ["Si 0.00 0.00 0.00 -0.01", "O 0.77 -1.26 -0.86 0.00", "O 1.32 1.15 0.10 0.01", "O 0.51 -0.49 1.61 0.00", "O -0.87 0.91 -1.27 0.45", "O -1.56 -0.87 0.60 0.00", "O -1.40 1.80 1.09 0.01", "O -1.57 -1.02 -2.02 0.50"]}, "spin_on_all_atoms_by_element": {"HSE06": {"Hf": -0.02, "O": 1.03, "Si": -0.01}, "DD-PBE0": {"Hf": -0.02, "O": 1.03, "Si": -0.01}, "r²SCAN": {"Hf": -0.02, "O": 1.03, "Si": -0.01}, "PBEsol": {"Hf": -0.01, "O": 1.01, "Si": -0.01}}, "isotopes": {"²⁹Si": {"I": "1/2", "γ/2π_MHz/T": -8.465, "natural_abundance_percent": 4.6832, "tests_on_radicals": {"with s-like spin": {"all_electron_a_in_HSE06_MHz": -416, "VASP's_error_percent": {"HSE06": 1, "r²SCAN": -5, "PBEsol": 2}}, "with pure p spin": {"all_electron_a_in_HSE06_MHz": -145, "VASP's_error_percent": {"HSE06": 3, "r²SCAN": -15, "PBEsol": 8}}, "VASP's_error_in_b_in_HSE06_percent": -1}}, "¹⁷O": {"I": "5/2", "γ/2π_MHz/T": -5.774, "Q_barn": -0.0256, "natural_abundance_percent": 0.038, "tests_on_radicals": {"with s-like spin": {"all_electron_a_in_HSE06_MHz": -275, "VASP's_error_percent": {"HSE06": 3, "r²SCAN": 15, "PBEsol": 6}}, "with pure p spin": {"all_electron_a_in_HSE06_MHz": -58.8, "VASP's_error_percent": {"HSE06": 5, "r²SCAN": 69, "PBEsol": 19}}, "VASP's_error_in_b_in_HSE06_percent": 2}}, "¹⁷⁷Hf": {"I": "7/2", "γ/2π_MHz/T": 1.728, "Q_barn": 3.37, "natural_abundance_percent": 18.6, "tests_on_radicals": {"with pure d spin": "none", "with s-like spin": {"all_electron_a_in_HSE06_MHz": 511, "VASP's_error_percent": {"HSE06": 10, "r²SCAN": 10, "PBEsol": 12}}, "VASP's_error_in_b_in_HSE06_percent": -7}}}, "about_the_shells": "No symmetry was imposed on the runs. The approximate point group has those of the crystal's operations that keep the nearby atoms within 0.07 Å (0.2 Å in a flexible network, if its bonds match), and the main spins and their couplings within 15%, in HSE06 or on a mesh if one was run. Spins and tensors are averaged over it, since the supercell and its k-point often have less symmetry than the defect. Where they split like nuclei by more than that, the group found is too low. A shell is the nuclei of one element that lie about as far from the defect's middle and whose principal values match within about 5% of the largest, by symmetry or by chance. Its values are their mean, and its place, neighbours and axis are those of one of them. Only the defect's own atoms, those with the most spin and the most strongly coupled are given, and none that lies nearly as close to the defect's image in the next cell. The values are for one frozen structure, whose spin can be gathered on fewer atoms than ESR finds. A real centre that hops or tunnels between like distortions shows their average, and one on another of the host's sites may differ.", "approximate_point_group": "C1", "shells": [{"nucleus": "²⁹Si", "count": 1, "role": "the defect's own", "place_Å": "0.00 0.00 0.00", "from_the_nearest_atom_with_the_most_spin_Å": 2.76, "neighbours": "5 O at 1.71 to 1.88 Å", "spin_on_each_atom": {"HSE06": -0.007, "DD-PBE0": -0.007, "r²SCAN": -0.007, "PBEsol": -0.005}, "spin_in_its_sphere_in_HSE06": {"s": -0.002, "p": -0.004, "d": -0.001}, "isotropic_a_MHz": {"HSE06": 15.9, "DD-PBE0": 15.5, "r²SCAN": 16.7, "PBEsol": 14.1}, "axial_b_MHz": {"HSE06": -0.49, "DD-PBE0": -0.5, "r²SCAN": -0.48, "PBEsol": -0.47}, "principal_values_in_HSE06_MHz": [16.6, 16.2, 14.9], "axis_of_b_in_HSE06": "0.50 0.11 0.86"}, {"nucleus": "¹⁷O", "count": 1, "role": "the one with the most spin in HSE06", "place_Å": "-1.57 -1.02 -2.02", "neighbours": "3 Hf at 2.07 to 2.19 Å and 1 O at 2.19 Å", "spin_on_each_atom": {"HSE06": 0.499, "DD-PBE0": 0.495, "r²SCAN": 0.478, "PBEsol": 0.441}, "spin_in_its_sphere_in_HSE06": {"s": 0.012, "p": 0.428}, "isotropic_a_MHz": {"HSE06": -73.0, "DD-PBE0": -69.3, "r²SCAN": -93.1, "PBEsol": -47.7}, "core's_part_of_a_in_HSE06_MHz": 69.7, "axial_b_MHz": {"HSE06": -81.4, "DD-PBE0": -80.7, "r²SCAN": -78.0, "PBEsol": -69.8}, "principal_values_in_HSE06_MHz": [-236, 8.78, 8.13], "axis_of_b_in_HSE06": "0.38 0.73 0.56", "quadrupole_coupling_eQVzz/h_MHz": {"HSE06": -7.36, "DD-PBE0": -7.28, "r²SCAN": -6.83, "PBEsol": -6.02}, "η_in_HSE06": 0.03}, {"nucleus": "¹⁷O", "count": 1, "place_Å": "-0.87 0.91 -1.27", "from_the_nearest_atom_with_the_most_spin_Å": 2.19, "neighbours": "1 Si at 1.79 Å and 2 Hf at 2.39 to 2.51 Å", "spin_on_each_atom": {"HSE06": 0.451, "DD-PBE0": 0.448, "r²SCAN": 0.431, "PBEsol": 0.406}, "spin_in_its_sphere_in_HSE06": {"s": 0.011, "p": 0.385}, "isotropic_a_MHz": {"HSE06": -60.7, "DD-PBE0": -57.4, "r²SCAN": -78.3, "PBEsol": -39.0}, "core's_part_of_a_in_HSE06_MHz": 63.0, "axial_b_MHz": {"HSE06": -73.2, "DD-PBE0": -72.6, "r²SCAN": -69.6, "PBEsol": -63.1}, "principal_values_in_HSE06_MHz": [-207, 12.7, 12.3], "axis_of_b_in_HSE06": "0.41 0.83 0.36", "quadrupole_coupling_eQVzz/h_MHz": {"HSE06": 7.44, "DD-PBE0": 7.37, "r²SCAN": 6.97, "PBEsol": 6.56}, "η_in_HSE06": 0.58}, {"nucleus": "¹⁷⁷Hf", "count": 1, "place_Å": "-2.09 0.54 -3.29", "from_the_nearest_atom_with_the_most_spin_Å": 2.07, "neighbours": "7 O at 2.02 to 2.39 Å", "spin_on_each_atom": {"HSE06": -0.015, "DD-PBE0": -0.014, "r²SCAN": -0.013, "PBEsol": -0.009}, "spin_in_its_sphere_in_HSE06": {"s": -0.001, "p": -0.001, "d": -0.014}, "isotropic_a_MHz": {"HSE06": -23.0, "DD-PBE0": -22.1, "r²SCAN": -19.9, "PBEsol": -15.6}, "axial_b_MHz": {"HSE06": -0.98, "DD-PBE0": -0.94, "r²SCAN": -0.86, "PBEsol": -0.63}, "principal_values_in_HSE06_MHz": [-25.0, -22.5, -21.6], "axis_of_b_in_HSE06": "0.41 -0.28 0.87"}, {"nucleus": "¹⁷O", "count": 1, "place_Å": "-3.23 -3.10 -2.50", "from_the_nearest_atom_with_the_most_spin_Å": 2.71, "neighbours": "3 Hf at 2.04 to 2.14 Å", "spin_on_each_atom": {"HSE06": 0.029, "DD-PBE0": 0.03, "r²SCAN": 0.039, "PBEsol": 0.049}, "spin_in_its_sphere_in_HSE06": {"s": 0.001, "p": 0.026}, "isotropic_a_MHz": {"HSE06": -5.54, "DD-PBE0": -5.37, "r²SCAN": -7.8, "PBEsol": -4.61}, "core's_part_of_a_in_HSE06_MHz": 4.24, "axial_b_MHz": {"HSE06": -5.2, "DD-PBE0": -5.35, "r²SCAN": -6.73, "PBEsol": -7.69}, "principal_values_in_HSE06_MHz": [-15.9, -0.41, -0.27], "axis_of_b_in_HSE06": "0.65 0.76 -0.02", "quadrupole_coupling_eQVzz/h_MHz": {"HSE06": 0.63, "DD-PBE0": 0.58, "r²SCAN": 0.39, "PBEsol": 0.44}, "η_in_HSE06": 0.87}, {"nucleus": "¹⁷⁷Hf", "count": 1, "place_Å": "0.17 -1.99 -2.82", "from_the_nearest_atom_with_the_most_spin_Å": 2.15, "neighbours": "7 O at 2.03 to 2.27 Å", "spin_on_each_atom": {"HSE06": -0.003, "DD-PBE0": -0.003, "r²SCAN": -0.003, "PBEsol": -0.001}, "spin_in_its_sphere_in_HSE06": {"d": -0.004}, "isotropic_a_MHz": {"HSE06": -8.14, "DD-PBE0": -7.87, "r²SCAN": -8.63, "PBEsol": -6.95}, "axial_b_MHz": {"HSE06": 0.69, "DD-PBE0": 0.7, "r²SCAN": 0.69, "PBEsol": 0.69}, "principal_values_in_HSE06_MHz": [-9.18, -8.49, -6.76], "axis_of_b_in_HSE06": "0.93 0.35 -0.06"}, {"nucleus": "¹⁷⁷Hf", "count": 1, "place_Å": "-2.47 -2.42 -0.62", "from_the_nearest_atom_with_the_most_spin_Å": 2.19, "neighbours": "7 O at 2.05 to 2.23 Å", "spin_on_each_atom": {"HSE06": -0.005, "DD-PBE0": -0.005, "r²SCAN": -0.005, "PBEsol": -0.004}, "spin_in_its_sphere_in_HSE06": {"d": -0.005}, "isotropic_a_MHz": {"HSE06": -8.68, "DD-PBE0": -8.52, "r²SCAN": -9.59, "PBEsol": -7.98}, "axial_b_MHz": {"HSE06": 0.27, "DD-PBE0": 0.28, "r²SCAN": 0.33, "PBEsol": 0.4}, "principal_values_in_HSE06_MHz": [-9.07, -8.83, -8.14], "axis_of_b_in_HSE06": "-0.55 0.83 0.00"}, {"nucleus": "¹⁷O", "count": 1, "place_Å": "-1.40 1.80 1.09", "from_the_nearest_atom_with_the_most_spin_Å": 4.2, "neighbours": "3 Hf at 2.07 to 2.15 Å", "spin_on_each_atom": {"HSE06": 0.011, "DD-PBE0": 0.011, "r²SCAN": 0.015, "PBEsol": 0.018}, "spin_in_its_sphere_in_HSE06": {"s": 0.001, "p": 0.01}, "isotropic_a_MHz": {"HSE06": -4.15, "DD-PBE0": -4.18, "r²SCAN": -5.15, "PBEsol": -4.6}, "core's_part_of_a_in_HSE06_MHz": 1.53, "axial_b_MHz": {"HSE06": -2.11, "DD-PBE0": -2.17, "r²SCAN": -2.66, "PBEsol": -3.08}, "principal_values_in_HSE06_MHz": [-8.36, -2.09, -2.0], "axis_of_b_in_HSE06": "-0.46 0.28 0.84", "quadrupole_coupling_eQVzz/h_MHz": {"HSE06": -1.11, "DD-PBE0": -1.13, "r²SCAN": -1.2, "PBEsol": -1.21}, "η_in_HSE06": 0.43}], "agreement_between_methods": {"about": "Each is against HSE06. The overlap is 1 − Σ|s − s′|/Σ(|s| + |s′|) over all atoms, and is 1 where their spins are the same. The counts and the mean are over the shells above that have a principal value of 5 MHz or more in HSE06, and the mean is of the changes' sizes, in the principal value whose axis lies nearest to that of HSE06's largest. DD-PBE0 has nearly HSE06's share of exact exchange in this host, so their agreement is little test.", "DD-PBE0": {"overlap_of_the_atoms'_spins": 0.99, "shells_with_the_same_sign_of_a": "8 of 8", "same_strongest_shell": true, "mean_change_in_the_largest_principal_value_percent": 2}, "r²SCAN": {"overlap_of_the_atoms'_spins": 0.96, "shells_with_the_same_sign_of_a": "8 of 8", "same_strongest_shell": true, "mean_change_in_the_largest_principal_value_percent": 13}, "PBEsol": {"overlap_of_the_atoms'_spins": 0.9, "shells_with_the_same_sign_of_a": "8 of 8", "same_strongest_shell": true, "mean_change_in_the_largest_principal_value_percent": 20}}, "host_crystal": {"space_group": "P2_1/c", "primitive_cell_Å": ["5.1136 0.0000 -0.0068", "0.0000 5.1816 0.0000", "-0.8647 0.0000 5.2237"], "supercell_matrix": [[-1, 2, -1], [1, 2, 1], [2, -1, -1]], "nearest_image_Å": 12.4}, "run_times": ["a rough start in PBEsol or PBEsol+U, an HSE06 relaxation, and the couplings in HSE06 and then in the three other methods, in VASP (144 atoms): 5,604 s on 16 vCPUs (Intel Xeon)."]}